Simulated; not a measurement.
{"formula": "NH4AlF4", "space_group": "P4_2/mbc", "property": "Bader charges", "method": {"name": "r²SCAN+rVV10, with Bader's analysis of the density", "program": "our DFT code", "known_error": "In our tests on over 100 crystals, our DFT code's and VASP's mean charges of an element differed by 0.01 e in the median, and by about 0.3 e at most, in perchlorates, where our DFT code's match a calculation with all the electrons."}, "notes": ["A Bader charge is not an oxidation state: in a salt it's usually smaller, and in an alloy it also counts how the atoms share the space.", "Our own script averages the atoms' charges, and gives any maximum of the density on a bond between two like atoms of a non-metal or metalloid to those atoms.", "The remaining notes are on the crystal's structure and ground state.", "The gap in r²SCAN+rVV10 is typically 20 to 30% too narrow, by our tests."], "values": {"mean_charges_e": {"N": -1.17, "H": 0.51, "Al": 2.65, "F": -0.88}, "mean_basin_volumes_Å3": {"N": 13.7, "H": 2.4, "Al": 3.0, "F": 13.3}}, "structure": {"cell": {"a": 5.016, "c": 12.609}, "sites": [["N", "4b", 0, 0, 0.25], ["H", "16i", 0.0013, 0.1684, 0.2033], ["Al", "4c", 0, 0.5, 0], ["F", "8f", 0, 0.5, 0.1407], ["F", "8h", 0.1958, 0.1962, 0]], "relaxed_in": "r²SCAN+rVV10", "starting_structure": "a measured one from the Crystallography Open Database"}, "ground_state": {"method": "r²SCAN+rVV10", "program": "our DFT code", "energy_above_hull_meV_per_atom": 0, "magnetic_order": "none"}, "run_times": {"this_property": ["Our DFT code, r²SCAN+rVV10 single point with Bader charges (40 atoms, 128 k-points): 11 s on 16 vCPUs (AMD EPYC)."]}}